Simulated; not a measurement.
{"formula": "NiPdAs", "space_group": "P-62m", "property": "orbital make-up of the electronic states", "method": {"name": "r²SCAN, with Löwdin's projections of the states", "program": "our DFT code", "known_error": "In our tests on 61 crystals, our DFT code and VASP agreed within 0.05 eV on a centre and 1 point on a share nine times in ten, but another choice of orbitals often changes a share by 10 to 60% of itself, and typically moves a centre by 0.1 eV, or by 0.3 for an early metal's d and 0.7 for a metal's p."}, "notes": ["Our DFT code projects the states on free atoms' orbitals, made orthogonal by Löwdin's method, and our own script averages over energy, so counts and shares are approximate.", "A shell's centre is the mean energy of the middle 80% of its filled states, over all its element's atoms, and its marks are the means around their 10% and 90% points. Its count includes its share of the bonds, so a formally empty shell has one too.", "Energies are from the Fermi level, and states are counted down to −12 eV, or −17 for As 4s and As 4p. A shell may have gaps between its marks, so its centre is a mean and needn't be a level. Weight in a distant band can pull a mark far out, and the centre too.", "Densities of states are of both spins, and are converged to about 5%, except beside narrow peaks and in dips. Those at the Fermi level are averaged over about 0.1 eV, so beside a steep edge they take in its tail.", "The rest of the states lies in shells that aren't named, such as most elements' outer s, or in no orbital, as between the atoms. Most metals' empty p shells aren't projected on, so their neighbours' counts and shares take in part of that weight.", "The remaining notes are on the crystal's structure and ground state.", "A real form can lie above another if it is made at high pressure or temperature. DFT can also misrank two forms, as r²SCAN puts rutile above anatase, and hcp Co above bcc."], "caution": "The crystal's structure or ground state is in some doubt; see the notes after the results.", "structure": {"cell": {"a": 6.176, "c": 3.753}, "sites": [["Ni", "3f", 0.2492, 0, 0], ["Pd", "3g", 0.5884, 0, 0.5], ["As", "1b", 0, 0, 0.5], ["As", "2c", "1/3", "2/3", 0]], "relaxed_in": "r²SCAN", "starting_structure": "a calculated one from the Materials Project"}, "values": {"filled_shells": {"Ni 3d": {"electrons_per_atom": 8.9, "centre_eV": -2.23, "lower_mark_eV": -4.2, "upper_mark_eV": -1.1}, "Pd 4d": {"electrons_per_atom": 9.2, "centre_eV": -3.49, "lower_mark_eV": -5.7, "upper_mark_eV": -1.6}, "As 4s": {"electrons_per_atom": 1.6, "centre_eV": -12.53, "lower_mark_eV": -13.6, "upper_mark_eV": -5.9}, "As 4p": {"electrons_per_atom": 3.7, "centre_eV": -5.2, "lower_mark_eV": -7.2, "upper_mark_eV": -1.4}}, "states_at_the_fermi_level_per_eV_per_atom": 0.62, "mean_states_per_eV_per_atom_in_ranges_from_the_fermi_level": {"−1.5 to 0 eV": 0.78, "−0.3 to 0 eV": 0.63, "0 to 0.3 eV": 0.57, "0 to 1.5 eV": 0.46}, "shares_at_the_fermi_level_percent": {"Ni 3d": 41, "As 4p": 25, "Pd 4d": 21, "As 4s": 6, "the rest": 7}, "states_at_the_fermi_level_per_eV_per_atom_of_its_element": {"Ni 3d": 0.77, "Pd 4d": 0.4, "As 4s": 0.11, "As 4p": 0.47}}, "ground_state": {"method": "r²SCAN", "program": "our DFT code", "energy_above_hull_meV_per_atom": 27, "magnetic_order": "none"}, "notes_on_the_results": {"notes": ["Within 1.5 eV of the Fermi level the density of states, per eV and atom and averaged over about 0.1 eV, is highest (2.27) at −1.45 eV. It stays above half of that from −2.98 to −1.23 eV. Within 1.5 eV of the Fermi level it is lowest (0.22) at −0.60 eV.", "The remaining notes are on the crystal's structure and ground state.", "The crystal lies 27 meV per atom above another structure of this formula, one built by analogy with a form of NiPdTe, in space group Pnma."]}, "run_times": {"this_property": ["Our DFT code, r²SCAN single point with density of states (9 atoms, 490 k-points, 2,592-point k-mesh for the density of states): 84 s on 4 vCPUs (AMD EPYC)."]}}